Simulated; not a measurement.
{"material": "amorphous Sm₀.₆Ta₀.₄O₁.₉ on InP", "family": "amorphous insulators on silicon, germanium and other cubic channels", "design": {"channel": "InP", "host": "Sm", "guest": "Ta", "share": 0.4, "nitrogen": 0}, "what": "one cell of amorphous Sm₀.₆Ta₀.₄O₁.₉", "formula": "Sm19Ta13O61", "method": "Quenched from the melt with the learned potential PET-MAD, which also gave the vibrations, and relaxed with its cell in r²SCAN (our DFT code). The gap with vibrations is from one snapshot, so its difference from the gap at rest is noisy. A gap is at Γ. It passes over one filled level for every 20 anions, and up to as many empty ones that are spread over fewer than ten atoms. The optical permittivity is from r²SCAN in VASP.", "check_against_measurements": {"summary": "This method failed its check, against internal photoemission from one group on 12 channels and photoemission from seven groups on silicon. Between channels, a change in the insulator's conduction edge over the channel's valence edge was 0.68 eV off (root mean square), where 0.5 was allowed and predicting no change gives 0.70. A change of insulator was 0.69 eV off for electrons, against 0.64, and 0.87 for holes, against 0.92. Without silica, both were about twice as far off as predicting no change. Against internal photoemission, the conduction edges of insulators other than silica lay 0.5 eV too low on silicon, on average, and 0.5 eV too high on germanium. Barriers for holes were 0.7 eV too high on average, and Al₂O₃'s and HfO₂'s on silicon 0.9 to 2.3 eV too high. Nine of the alloy channels weren't compared, SiGe among them. The channel's gap, which the barrier for electrons subtracts, is unchecked, as are the density, the permittivity and the bonds.", "properties": {}}, "known_limit": "Where our DFT code holds a lanthanide's 4f shell in the core, it uses pslibrary's PAW files with an added f projector. That projector was set by agreement with VASP, so a repeat in VASP isn't wholly independent.", "caveats": ["The learned potential treated Sm as Y. DFT has Sm with its 4f shell in the core, so the edges leave out any 4f levels.", "By our own rule, a cell is partly crystallised if its cations' strongest Bragg peak is over half a perfect crystal's. Glassy ones have 0.15 to 0.4 of it, and some lie between.", "The hybrid's gaps of these glasses can miss those of real films by about 2 eV either way. Silica's is 9.9 eV against a measured 8.9 (Afanas'ev and Stesmans, 2000)."], "quench_ps": 13.8, "partly_crystallised": false, "density_g_cm3": 7.411, "optical_permittivity_zz": 3.998, "gap_ev": {"r2scan": 4.21, "hse06": 5.26, "dielectric_dependent_pbe0": 6.024, "dielectric_dependent_pbe0_with_vibrations": 5.644}, "cations": {"Sm": {"anions_around": 6.895, "median_bond_angstrom": 2.398}, "Ta": {"anions_around": 5.615, "median_bond_angstrom": 1.959}}, "largest_force_left_ev_angstrom": 0.05, "structure_from_learned_potential": {"lattice_angstrom": [[11.208, 0.0, 0.0], [0.0, 11.208, 0.0], [0.0, 0.0, 11.208]], "sites_fractional": [["O", 0.595, 0.6649, 0.1058], ["Sm", 0.8983, 0.9515, 0.8694], ["O", 0.2796, 0.435, 0.0466], ["O", 0.0834, 0.5621, 0.9744], ["O", 0.1569, 0.2449, 0.8149], ["O", 0.6579, 0.4237, 0.7562], ["O", 0.8315, 0.034, 0.2401], ["O", 0.0136, 0.7936, 0.8962], ["Sm", 0.9227, 0.6765, 0.0404], ["Ta", 0.2594, 0.0286, 0.2284], ["Sm", 0.1106, 0.7689, 0.7222], ["Ta", 0.3536, 0.5111, 0.192], ["O", 0.5393, 0.9023, 0.0363], ["O", 0.9771, 0.5009, 0.4208], ["O", 0.8362, 0.8715, 0.0804], ["Sm", 0.493, 0.5185, 0.4477], ["Ta", 0.1453, 0.8497, 0.0112], ["Sm", 0.0253, 0.4184, 0.2531], ["O", 0.8647, 0.0785, 0.7188], ["O", 0.0459, 0.5882, 0.7164], ["O", 0.6209, 0.1558, 0.6959], ["O", 0.7296, 0.3169, 0.5207], ["O", 0.8446, 0.1675, 0.0172], ["Sm", 0.4627, 0.8016, 0.1809], ["O", 0.5188, 0.7162, 0.5335], ["Ta", 0.4959, 0.4414, 0.7797], ["Ta", 0.559, 0.2787, 0.0565], ["Sm", 0.6996, 0.7479, 0.4797], ["O", 0.2859, 0.7398, 0.6423], ["O", 0.891, 0.4868, 0.1058], ["O", 0.4135, 0.2125, 0.1133], ["O", 0.8103, 0.384, 0.312], ["Sm", 0.9982, 0.1127, 0.1436], ["Sm", 0.858, 0.5573, 0.7512], ["O", 0.2742, 0.1532, 0.3475], ["Sm", 0.7036, 0.5303, 0.1952], ["O", 0.7035, 0.3792, 0.0505], ["O", 0.0601, 0.9946, 0.9903], ["Sm", 0.2688, 0.2488, 0.9781], ["O", 0.0022, 0.2332, 0.3067], ["O", 0.6634, 0.8434, 0.288], ["O", 0.7091, 0.9428, 0.8858], ["O", 0.6349, 0.1908, 0.1948], ["Ta", 0.4385, 0.7057, 0.6809], ["Ta", 0.8256, 0.4621, 0.4747], ["O", 0.2699, 0.4828, 0.8079], ["O", 0.938, 0.856, 0.6775], ["O", 0.8941, 0.3736, 0.8509], ["O", 0.413, 0.6264, 0.3044], ["O", 0.1099, 0.99, 0.2951], ["Ta", 0.2445, 0.1322, 0.7117], ["O", 0.2256, 0.4568, 0.2777], ["Ta", 0.8539, 0.967, 0.5843], ["Sm", 0.772, 0.1935, 0.3582], ["O", 0.9149, 0.3964, 0.6223], ["O", 0.5927, 0.1298, 0.443], ["O", 0.4633, 0.324, 0.4606], ["O", 0.8677, 0.8597, 0.4271], ["O", 0.2346, 0.7476, 0.8936], ["O", 0.0733, 0.7706, 0.1307], ["O", 0.7886, 0.6609, 0.8975], ["Sm", 0.789, 0.2621, 0.7013], ["Ta", 0.8742, 0.3387, 0.0106], ["O", 0.601, 0.157, 0.9545], ["O", 0.4981, 0.4149, 0.2084], ["Sm", 0.1122, 0.4012, 0.6977], ["Sm", 0.5351, 0.0216, 0.8199], ["Sm", 0.4636, 0.1938, 0.3056], ["O", 0.2815, 0.8977, 0.1056], ["Sm", 0.6176, 0.7498, 0.9309], ["O", 0.9006, 0.0995, 0.4859], ["O", 0.5054, 0.834, 0.7677], ["O", 0.485, 0.6136, 0.8347], ["Ta", 0.511, 0.2016, 0.5758], ["O", 0.7927, 0.604, 0.5768], ["O", 0.3473, 0.1066, 0.8494], ["Ta", 0.8243, 0.8534, 0.2574], ["O", 0.6754, 0.5549, 0.394], ["O", 0.1757, 0.2413, 0.588], ["O", 0.4433, 0.53, 0.6348], ["O", 0.4722, 0.369, 0.9355], ["O", 0.1967, 0.1334, 0.1148], ["Sm", 0.0969, 0.1381, 0.439], ["O", 0.3892, 0.0921, 0.608], ["O", 0.843, 0.6863, 0.2305], ["Sm", 0.6905, 0.0228, 0.0763], ["O", 0.3327, 0.6469, 0.084], ["O", 0.4212, 0.9867, 0.2691], ["O", 0.7007, 0.9135, 0.591], ["O", 0.1562, 0.998, 0.6909], ["O", 0.432, 0.3071, 0.7003], ["Ta", 0.2402, 0.5746, 0.9447], ["O", 0.0264, 0.303, 0.0743]]}, "structure_after_r2scan": {"lattice_angstrom": [[10.508, 0.095, -0.442], [0.095, 11.281, -0.109], [-0.442, -0.109, 11.712]], "sites_fractional": [["O", 0.6786, 0.6748, 0.0947], ["Sm", 0.8947, 0.9874, 0.8771], ["O", 0.1966, 0.4932, 0.1044], ["O", 0.0415, 0.5725, 0.9211], ["O", 0.1132, 0.2215, 0.8175], ["O", 0.595, 0.4232, 0.6871], ["O", 0.832, 0.0508, 0.2573], ["O", 0.0215, 0.8247, 0.899], ["Sm", 0.9101, 0.69, 0.0429], ["Ta", 0.2749, 0.9683, 0.2804], ["Sm", 0.1079, 0.7987, 0.7153], ["Ta", 0.3719, 0.4963, 0.1907], ["O", 0.5319, 0.8865, 0.0538], ["O", 0.0356, 0.493, 0.441], ["O", 0.8842, 0.897, 0.111], ["Sm", 0.5283, 0.4861, 0.4892], ["Ta", 0.1755, 0.85, 0.0015], ["Sm", 0.0612, 0.4084, 0.2534], ["O", 0.8262, 0.0964, 0.7267], ["O", 0.0784, 0.6093, 0.6942], ["O", 0.5846, 0.1715, 0.6525], ["O", 0.7143, 0.3645, 0.4918], ["O", 0.8508, 0.1549, 0.0085], ["Sm", 0.4947, 0.7707, 0.1929], ["O", 0.5394, 0.6824, 0.5531], ["Ta", 0.4477, 0.4375, 0.772], ["Ta", 0.5487, 0.2912, 0.0466], ["Sm", 0.7092, 0.7588, 0.4792], ["O", 0.274, 0.7694, 0.613], ["O", 0.912, 0.4775, 0.0978], ["O", 0.3731, 0.3092, 0.0821], ["O", 0.8509, 0.3949, 0.3195], ["Sm", 0.0065, 0.0943, 0.1566], ["Sm", 0.8937, 0.5623, 0.7624], ["O", 0.3055, 0.0933, 0.4002], ["Sm", 0.7269, 0.5194, 0.1994], ["O", 0.7254, 0.3438, 0.0783], ["O", 0.1067, 0.0146, 0.9998], ["Sm", 0.2299, 0.1848, 0.983], ["O", 0.0325, 0.2203, 0.3079], ["O", 0.6969, 0.8403, 0.2912], ["O", 0.6959, 0.9462, 0.8983], ["O", 0.5892, 0.1835, 0.1829], ["Ta", 0.4269, 0.7065, 0.668], ["Ta", 0.8567, 0.481, 0.4741], ["O", 0.2832, 0.4863, 0.8605], ["O", 0.9032, 0.8701, 0.6899], ["O", 0.8541, 0.3708, 0.8529], ["O", 0.4278, 0.6001, 0.3066], ["O", 0.0971, 0.9491, 0.301], ["Ta", 0.2106, 0.1457, 0.7105], ["O", 0.2833, 0.3981, 0.2914], ["Ta", 0.8369, 0.993, 0.5948], ["Sm", 0.7515, 0.2115, 0.3464], ["O", 0.9256, 0.4075, 0.6176], ["O", 0.5628, 0.132, 0.4069], ["O", 0.4175, 0.3105, 0.4811], ["O", 0.8965, 0.8996, 0.4497], ["O", 0.258, 0.7509, 0.8953], ["O", 0.1277, 0.7242, 0.0846], ["O", 0.7891, 0.6797, 0.8769], ["Sm", 0.7688, 0.2829, 0.6717], ["Ta", 0.8839, 0.329, 0.0049], ["O", 0.5519, 0.154, 0.9576], ["O", 0.5376, 0.4151, 0.201], ["Sm", 0.1575, 0.4492, 0.6057], ["Sm", 0.5186, 0.0363, 0.7879], ["Sm", 0.4028, 0.2281, 0.2776], ["O", 0.2958, 0.8848, 0.1333], ["Sm", 0.6017, 0.7516, 0.9195], ["O", 0.8656, 0.1402, 0.5089], ["O", 0.4956, 0.8387, 0.7505], ["O", 0.4794, 0.6156, 0.8052], ["Ta", 0.4602, 0.1584, 0.5299], ["O", 0.8323, 0.6202, 0.5716], ["O", 0.3129, 0.0714, 0.8429], ["Ta", 0.8708, 0.8677, 0.2798], ["O", 0.7026, 0.5719, 0.3876], ["O", 0.1606, 0.2415, 0.5766], ["O", 0.365, 0.5279, 0.6256], ["O", 0.5312, 0.3969, 0.9188], ["O", 0.263, 0.1066, 0.1793], ["Sm", 0.0756, 0.1026, 0.4555], ["O", 0.3624, 0.0675, 0.6278], ["O", 0.9123, 0.7095, 0.2553], ["Sm", 0.6774, 0.0199, 0.0839], ["O", 0.3862, 0.6173, 0.0734], ["O", 0.4097, 0.8769, 0.3382], ["O", 0.6744, 0.9429, 0.5683], ["O", 0.1001, 0.023, 0.6502], ["O", 0.3518, 0.3009, 0.7323], ["Ta", 0.2137, 0.5831, 0.968], ["O", 0.0504, 0.2786, 0.0715]]}, "run_times": ["r²SCAN and HSE06 on the channel's crystal in our DFT code (8 atoms): 28 s on 16 vCPUs (AMD EPYC).", "melt, quench and vibrations of the glass with PET-MAD, 6 runs (93 atoms): 1,386 to 1,501 s each on 4 vCPUs (AMD EPYC).", "r²SCAN relaxation of the glass in our DFT code, 6 runs (93 atoms): 155 to 933 s each on 16 vCPUs (AMD EPYC, Intel Xeon).", "levels of the glass in our DFT code, once with HSE06 and twice with dielectric-dependent PBE0, 6 runs (93 atoms): 198 to 243 s each on 16 vCPUs (AMD EPYC).", "melt and quench of the insulator on the channel with PET-MAD, 10 runs (233 atoms): 555 to 1,414 s each on 16 vCPUs (AMD EPYC, Intel Xeon).", "r²SCAN relaxation of the stack in our DFT code, 10 runs (233 atoms): 257 to 367 s each on 16 vCPUs (AMD EPYC)."]}